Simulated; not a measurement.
{"formula": "BaAuP", "space_group": "Cmcm", "property": "electric field gradients and quadrupole couplings", "method": {"name": "r²SCAN+rVV10", "program": "dft", "known_error": "These runs use's own PAW data, which differ from the ground state's."}, "notes": ["The gradients are for atoms at rest. Vzz is the tensor's principal value of largest size. A coupling is the size of eQVzz/h, for the isotope's tabulated quadrupole moment Q (Stone, IAEA, INDC(NDS)-0833, 2021).", "Spin–orbit coupling is left out, which can move the gradients at and beside Au. In our tests it moved some heavy elements' by next to nothing, and Bi's in Bi₂Se₃ by over half."], "caution": "Some of these results are doubtful; see the notes after them.", "structure": {"cell": {"a": 6.374, "b": 7.965, "c": 6.435}, "sites": [["Ba", "4c", 0, 0.3586, 0.25], ["Au", "4a", 0, 0, 0], ["P", "4c", 0, 0.7774, 0.25]], "relaxed_in": "r²SCAN+rVV10", "starting_structure": "a calculated one from the Alexandria database"}, "values": {"sites": {"Ba": {"Vzz_1e21_V_per_m2": -13.3, "asymmetry": 0.64, "isotope": "137Ba", "quadrupole_coupling_size_MHz": 76.1, "highest_NQR_line_MHz": 40.6}, "Au": {"Vzz_1e21_V_per_m2": -57.9, "asymmetry": 0.18, "Vzz_axis": "towards a neighbouring P", "isotope": "197Au", "quadrupole_coupling_size_MHz": 766, "highest_NQR_line_MHz": 385}, "P": {"Vzz_1e21_V_per_m2": -5.36, "asymmetry": 0.11}}}, "ground_state": {"method": "r²SCAN+rVV10", "program": "dft", "energy_above_hull_meV_per_atom": 49, "magnetic_order": "none"}, "notes_on_the_results": {"notes": ["By Löwdin's projections in the DFT code, Au's d orbitals hold 9.63 electrons, and dxy + dx²−y² − (dxz + dyz)/2 − dz² is +0.19, with z along the axis of Vzz. These counts move charge from anions to cations, so they compare only between sites with like neighbours, and to about 0.03 electron. A positive imbalance makes Vzz more positive, but uneven p orbitals, which aren't counted, often outweigh it.", "The gradient at Au is less sure than the known error says. Those of linear gold(I) were 11 to 38% too small, and those of square-planar gold(III) up to 1.9 mm/s off, most of all where the measured one is near zero.", "At Ba and P, a coarser mesh of k-points may change the gradient by up to a quarter, or by 0.04 × 10²¹ V/m² where it is small.", "The remaining notes are on the crystal's structure and ground state.", "The crystal's relaxation began in space group Cmc2_1 with 6 atoms in the primitive cell, and ended within 0.03 Å of the higher symmetry of space group Cmcm.", "The crystal lies 49 meV per atom above another structure of this formula, one from the Materials Project in space group P6_3/mmc.", "The ground state's bands, in r²SCAN+rVV10, touch or overlap only slightly, and that functional can close a real gap."]}, "run_times": {"this_property": ["r²SCAN+rVV10 single point with electric field gradients (6 atoms, 2,366 k-points): 96 s on 4 vCPUs (Intel Xeon).", "r²SCAN+rVV10 single point with electric field gradients on a coarser k-mesh as a check (6 atoms, 1,200 k-points): 36 s on 4 vCPUs (Intel Xeon).", "r²SCAN+rVV10 single point (6 atoms, 512 k-points): 38 s on 4 vCPUs (AMD EPYC).", "Together these used 11 vCPU-minutes."]}}